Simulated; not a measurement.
{"formula": "ZrO2", "crystal": "monoclinic ZrO2", "space_group": "P2_1/c", "property": "how much a point defect lowers the lattice thermal conductivity", "of": {"defect": "Ge on Zr's site", "site": "4e (0.2237, 0.0419, 0.2903)", "charge": 0, "unpaired_electrons": 0, "guest's_distance_from_that_site_in_r²SCAN_Å": 0.23, "masses_amu": {"Ge": 72.6, "Zr": 91.2}, "1e20_per_cm3_as_percent_of_the_atoms": 0.12}, "series": ["Defects on Zr's site in monoclinic ZrO2, at a charge of 0, as scatterers of heat", "Ge on Zr's site in monoclinic ZrO2, at each charge, as a scatterer of heat", "Ge on Zr's site in different crystals, at a charge of 0, as a scatterer of heat"], "method": {"programs": "VASP 6.6.1 for the forces, phono3py 4.13 for three-phonon scattering and the Boltzmann equation, FourPhonon 1.3 for four-phonon scattering, and our own scripts for the sum over the three lowest branches, isotope scattering (by Tamura's formula), relaxations, force constants and T-matrix", "steps": ["The defect's spin and starting structure were taken from a separate search of ours in VASP, among several structures. By that search's energies in r²SCAN, set against HSE06's band edges, this is its stable charge for Fermi levels from 0.82 to 3.74 eV above the valence-band top, in a gap of 5.21 eV.", "It was relaxed in r²SCAN in supercells of 72 and 144 sites, and from r²SCAN's structure in HSE06 and in PBEsol in 72, each at that method's own lattice constants. Its distances and stretching constants are given for the large supercell in r²SCAN, and for the small one in the other two.", "In each of those, force constants were calculated for the guest and its first neighbours, and for any far-moved or spin-bearing atoms and their neighbours, by moves of ±0.02 Å, with symmetry used for equivalent atoms. In r²SCAN's small supercell that was done for the nearest 17 atoms, out to about the second neighbours, and every method takes the outer ones' part from there. HSE06 and PBEsol take the change from the small supercell to the large one from r²SCAN. Further out, to about 9 Å, the change in the force constants comes from the defect's strain and the pure crystal's third-order constants.", "Each phonon's rate of scattering is the T-matrix's, which holds to all orders for one defect in an endless crystal (after Mingo and others, 2010). It's averaged over the defect's orientations, multiplied by the concentration, and added to the phonon's other rates. A rate that is given for a frequency is a weighted mean over the phonons within about 12% of it, each scaled to it as the fourth power (or within about 20% and as the square, for the pure crystal's). So near a sharp resonance it can be far from the rate at that very frequency. Mass and bonds interfere, so their separate parts don't add up to the whole. A resonance here is a frequency at which one scattering channel's phase shift rises through an odd multiple of π/2, where that channel scatters as strongly as it can. It may be sharp or very broad, and is counted only if the shift goes on by at least 0.1π before it falls back. The shifts are found with the crystal's spectrum smoothed over about 0.2% of its highest frequency, so a resonance that needs a sharper feature of that spectrum, such as a flat band's edge, isn't counted. In 200 tests on coarser grids of frequencies and wavevectors, 96% gave the same result within 3%. In the others the lowest resonance moved by up to 60%, or was found on only one grid.", "The pure crystal was relaxed in each method, at 0 K and with no thermal expansion. HSE06's was relaxed in r²SCAN with the hybrid's change in the forces and stress added, as found in a supercell of 72 atoms.", "Its harmonic force constants come from moving each atom by ±0.02 Å, in r²SCAN in a supercell of 144 atoms. HSE06's and PBEsol's are those, plus the method's own difference from r²SCAN in 72 atoms. Each supercell has one k-point, away from Γ, and a cutoff of 420 eV. The dipoles' long-range part has VASP's Born charges in PBEsol, and the electronic permittivity in r²SCAN from our DFT code. It's multiplied by 1.04 in HSE06 and 0.92 in PBEsol, as fitted to their distant force constants.", "Its third- and fourth-order constants were fitted to the forces in small, randomly shaken supercells, in r²SCAN and in PBEsol. HSE06 has no fit of its own. It takes r²SCAN's, with the third order multiplied by 1.03, the ratio of the two methods' cubic forces in one shaken supercell.", "The conductivity is the lattice's alone, with three-phonon, four-phonon and natural isotope scattering, and is a mean over directions unless one is named. Relaxation times were summed over a mesh of 2,197 wavevectors, except in the three lowest branches, which our own script summed over 6,000 distinct ones that crowd towards Γ. There the three- and four-phonon rates are interpolated, with the three-phonon ones near Γ calculated on meshes two and four times as fine. For longer waves than were calculated, both are taken to fall as the square of the frequency. What the full solution of the Boltzmann equation adds to the relaxation times' result was taken from a mesh of 125 wavevectors, and the tunnelling between branches was added."], "known_error": "This method missed our pass mark against measurements at 300 K. For 11 impurities that give few free carriers, r²SCAN's added thermal resistivity is typically off by a factor of 1.6, either way, where the mark was 1.5. The worst three are off by 2.5 to 3, and the conductivity itself typically by 22%. Of 21 pairs of their samples that differ clearly, 15 are in the right order. A twelfth impurity gave no result. No oxide is in that check. The change in the force constants is cut off beyond the nearest atoms, in every method alike. Against r²SCAN's own forces for a frozen sound wave, on ten dopants, that put the bonds' part of the scattering off by about 10% in the middle of the acoustic band, and by a typical factor of 1.5 (2.7 at worst) at the lowest frequencies tested, either way. Against published calculations of 12 defects, r²SCAN's added resistivity is within 40% for nine. For three shallow dopants it's about two to four times smaller than theirs, which we haven't explained."}, "results": {"r²SCAN": {"mean_conductivity_at_300_K_W_per_m_K": {"pure": 10.9, "1e17 per cm³": 10.9, "1e18 per cm³": 10.8, "1e19 per cm³": 10.7, "1e20 per cm³": 9.58, "1e21 per cm³": 6.12}, "defects_per_cm3_that_lower_it_by": {"a tenth": 8.1e+19, "half": "over 1e21"}, "with_1e20_defects_per_cm3": {"fall_at_300_K_percent": 12, "added_thermal_resistivity_at_300_K_m_K_per_kW": 12, "conductivity_at_300_K_with_part_of_the_scattering_W_per_m_K": {"the change of mass alone": 10.8, "the change of the bonds alone": 9.48}, "other_conductivities_W_per_m_K": {"along a, at 300 K": {"pure": 10.6, "with_defects": 9.44}, "along b, at 300 K": {"pure": 12.6, "with_defects": 11.0}, "across a and b, at 300 K": {"pure": 9.39, "with_defects": 8.35}, "at 200 K": {"pure": 17.6, "with_defects": 14.3}, "at 400 K": {"pure": 8.03, "with_defects": 7.36}, "at 600 K": {"pure": 5.47, "with_defects": 5.2}, "with boundaries that limit free paths to 20 nm, at 300 K": {"pure": 5.2, "with_defects": 4.7}, "with boundaries that limit free paths to 100 nm, at 300 K": {"pure": 7.6, "with_defects": 6.66}, "with boundaries that limit free paths to 1000 nm, at 300 K": {"pure": 9.68, "with_defects": 8.45}}, "below_which_half_of_the_heat_is_carried_by_relaxation_times_at_300_K": {"free_path_nm": {"pure": 27}}, "mean_scattering_rates_of_phonons_at_300_K_per_ns": {"1.5 THz": {"by_the_defects": 1.3, "by_their_mass_alone": 0.021, "by_their_bonds_alone": 1.3, "in_the_pure_crystal": 55}, "2 THz": {"by_their_mass_alone": 0.069, "by_their_bonds_alone": 5.1, "in_the_pure_crystal": 85}, "3 THz": {"by_the_defects": 62, "by_their_mass_alone": 0.49, "by_their_bonds_alone": 77, "in_the_pure_crystal": 170}, "4 THz": {"by_the_defects": 85, "by_their_mass_alone": 1.8, "by_their_bonds_alone": 88, "in_the_pure_crystal": 270}, "6 THz": {"by_the_defects": 79, "by_their_mass_alone": 5.7, "by_their_bonds_alone": 78, "in_the_pure_crystal": 480}, "8 THz": {"by_the_defects": 120, "by_their_mass_alone": 6.2, "by_their_bonds_alone": 120, "in_the_pure_crystal": 680}}}, "lowest_resonance": {"frequency_THz": 8.2}, "the_guest's_neighbours": [{"to": "1 O", "distance_Å": 1.87, "stretching_constant_eV_per_Å2": 8.7}, {"to": "1 O", "distance_Å": 1.91, "stretching_constant_eV_per_Å2": 5.3}, {"to": "1 O", "stretching_constant_eV_per_Å2": 4.2}, {"to": "1 O", "distance_Å": 1.95, "stretching_constant_eV_per_Å2": 3.1}, {"to": "1 O", "distance_Å": 1.98, "stretching_constant_eV_per_Å2": 2.3}, {"to": "1 O", "distance_Å": 2.12, "stretching_constant_eV_per_Å2": -3.1}, {"to": "1 O", "distance_Å": 2.86, "stretching_constant_eV_per_Å2": -1.6}], "Zr's_neighbours_in_the_pure_crystal": [{"to": "1 O", "distance_Å": 2.06, "stretching_constant_eV_per_Å2": 6.4}, {"to": "1 O", "distance_Å": 2.07, "stretching_constant_eV_per_Å2": 5.7}, {"to": "1 O", "distance_Å": 2.15, "stretching_constant_eV_per_Å2": 3.5}, {"to": "2 O", "distance_Å": 2.17, "stretching_constant_eV_per_Å2": 3.2}, {"to": "1 O", "distance_Å": 2.26, "stretching_constant_eV_per_Å2": 1.2}, {"to": "1 O", "distance_Å": 2.26, "stretching_constant_eV_per_Å2": -0.1}], "principal_stiffnesses_against_moving_that_atom_alone_eV_per_Å2": {"Ge": [16.1, 21.5, 25.0], "Zr in the pure crystal": [21.6, 22.9, 23.0]}}, "HSE06": {"mean_conductivity_at_300_K_W_per_m_K": {"pure": 10.7, "1e17 per cm³": 10.7, "1e18 per cm³": 10.7, "1e19 per cm³": 10.5, "1e20 per cm³": 9.31, "1e21 per cm³": 5.82}, "defects_per_cm3_that_lower_it_by": {"a tenth": 7.1e+19, "half": "over 1e21"}, "with_1e20_defects_per_cm3": {"fall_at_300_K_percent": 13, "added_thermal_resistivity_at_300_K_m_K_per_kW": 14, "conductivity_at_300_K_with_part_of_the_scattering_W_per_m_K": {"the change of mass alone": 10.7, "the change of the bonds alone": 9.21}, "other_conductivities_W_per_m_K": {"along a, at 300 K": {"pure": 10.7, "with_defects": 9.4}, "along b, at 300 K": {"pure": 12.0, "with_defects": 10.2}, "across a and b, at 300 K": {"pure": 9.44, "with_defects": 8.28}, "at 200 K": {"pure": 17.5, "with_defects": 13.9}, "at 400 K": {"pure": 7.95, "with_defects": 7.21}, "at 600 K": {"pure": 5.42, "with_defects": 5.12}, "with boundaries that limit free paths to 20 nm, at 300 K": {"pure": 5.15, "with_defects": 4.63}, "with boundaries that limit free paths to 100 nm, at 300 K": {"pure": 7.5, "with_defects": 6.48}, "with boundaries that limit free paths to 1000 nm, at 300 K": {"pure": 9.53, "with_defects": 8.19}}, "below_which_half_of_the_heat_is_carried_by_relaxation_times_at_300_K": {"free_path_nm": {"pure": 27}}, "mean_scattering_rates_of_phonons_at_300_K_per_ns": {"1.5 THz": {"by_the_defects": 1.5, "by_their_mass_alone": 0.02, "by_their_bonds_alone": 1.6, "in_the_pure_crystal": 54}, "2 THz": {"by_the_defects": 6.3, "by_their_mass_alone": 0.065, "by_their_bonds_alone": 7.5, "in_the_pure_crystal": 86}, "3 THz": {"by_the_defects": 84, "by_their_mass_alone": 0.46, "by_their_bonds_alone": 90, "in_the_pure_crystal": 170}, "4 THz": {"by_the_defects": 86, "by_their_mass_alone": 1.7, "by_their_bonds_alone": 87, "in_the_pure_crystal": 280}, "6 THz": {"by_the_defects": 80, "by_their_mass_alone": 5.8, "by_their_bonds_alone": 79, "in_the_pure_crystal": 490}, "8 THz": {"by_the_defects": 120, "by_their_mass_alone": 6.0, "by_their_bonds_alone": 120, "in_the_pure_crystal": 690}}}, "lowest_resonance": {"frequency_THz": 8.3}, "the_guest's_neighbours": [{"to": "1 O", "distance_Å": 1.87, "stretching_constant_eV_per_Å2": 7.7}, {"to": "1 O", "distance_Å": 1.88, "stretching_constant_eV_per_Å2": 6.4}, {"to": "1 O", "stretching_constant_eV_per_Å2": 5.0}, {"to": "1 O"}, {"to": "1 O", "distance_Å": 1.96, "stretching_constant_eV_per_Å2": 3.0}, {"to": "1 O"}, {"to": "1 O", "distance_Å": 2.86, "stretching_constant_eV_per_Å2": -1.7}], "Zr's_neighbours_in_the_pure_crystal": [{"to": "1 O", "distance_Å": 2.05, "stretching_constant_eV_per_Å2": 6.2}, {"to": "1 O", "distance_Å": 2.06, "stretching_constant_eV_per_Å2": 5.4}, {"to": "3 O", "distance_Å": 2.15, "stretching_constant_eV_per_Å2": 3.3}, {"to": "1 O", "distance_Å": 2.25, "stretching_constant_eV_per_Å2": 1.0}, {"to": "1 O", "distance_Å": 2.26, "stretching_constant_eV_per_Å2": -0.5}], "principal_stiffnesses_against_moving_that_atom_alone_eV_per_Å2": {"Ge": [16.9, 22.4, 25.5], "Zr in the pure crystal": [22.1, 23.4, 23.7]}}, "PBEsol": {"mean_conductivity_at_300_K_W_per_m_K": {"pure": 10.8, "1e17 per cm³": 10.8, "1e18 per cm³": 10.8, "1e19 per cm³": 10.7, "1e20 per cm³": 9.9, "1e21 per cm³": 6.7}, "defects_per_cm3_that_lower_it_by": {"a tenth": 1.2e+20, "half": "over 1e21"}, "with_1e20_defects_per_cm3": {"fall_at_300_K_percent": 8.7, "added_thermal_resistivity_at_300_K_m_K_per_kW": 8.8, "conductivity_at_300_K_with_part_of_the_scattering_W_per_m_K": {"the change of mass alone": 10.8, "the change of the bonds alone": 9.82}, "other_conductivities_W_per_m_K": {"along a, at 300 K": {"pure": 10.4, "with_defects": 9.58}, "along b, at 300 K": {"pure": 12.8, "with_defects": 11.5}, "across a and b, at 300 K": {"pure": 9.34, "with_defects": 8.56}, "at 200 K": {"pure": 17.9, "with_defects": 15.3}, "at 400 K": {"pure": 7.98, "with_defects": 7.5}, "at 600 K": {"pure": 5.42, "with_defects": 5.23}, "with boundaries that limit free paths to 20 nm, at 300 K": {"pure": 5.16, "with_defects": 4.75}, "with boundaries that limit free paths to 100 nm, at 300 K": {"pure": 7.55, "with_defects": 6.83}, "with boundaries that limit free paths to 1000 nm, at 300 K": {"pure": 9.64, "with_defects": 8.73}}, "below_which_half_of_the_heat_is_carried_by_relaxation_times_at_300_K": {"frequency_THz": {"pure": 2.8}, "free_path_nm": {"pure": 28}}, "mean_scattering_rates_of_phonons_at_300_K_per_ns": {"1.5 THz": {"by_the_defects": 1.0, "by_their_mass_alone": 0.022, "by_their_bonds_alone": 1.0, "in_the_pure_crystal": 55}, "2 THz": {"by_the_defects": 3.2, "by_their_mass_alone": 0.072, "by_their_bonds_alone": 3.3, "in_the_pure_crystal": 86}, "3 THz": {"by_the_defects": 31, "by_their_mass_alone": 0.52, "by_their_bonds_alone": 38, "in_the_pure_crystal": 170}, "4 THz": {"by_the_defects": 70, "by_their_mass_alone": 1.8, "by_their_bonds_alone": 79, "in_the_pure_crystal": 270}, "6 THz": {"by_the_defects": 72, "by_their_mass_alone": 5.3, "by_their_bonds_alone": 73, "in_the_pure_crystal": 480}, "8 THz": {"by_the_defects": 110, "by_their_mass_alone": 6.2, "by_their_bonds_alone": 110, "in_the_pure_crystal": 710}}}, "lowest_resonance": {"frequency_THz": 6.6}, "the_guest's_neighbours": [{"to": "1 O", "distance_Å": 1.88, "stretching_constant_eV_per_Å2": 7.6}, {"to": "1 O", "distance_Å": 1.92}, {"to": "1 O"}, {"to": "1 O"}, {"to": "1 O", "distance_Å": 2.0}, {"to": "1 O"}, {"to": "1 O", "distance_Å": 2.83, "stretching_constant_eV_per_Å2": -1.6}], "Zr's_neighbours_in_the_pure_crystal": [{"to": "1 O", "distance_Å": 2.05, "stretching_constant_eV_per_Å2": 6.1}, {"to": "1 O", "distance_Å": 2.06, "stretching_constant_eV_per_Å2": 5.7}, {"to": "1 O", "distance_Å": 2.15, "stretching_constant_eV_per_Å2": 3.6}, {"to": "1 O", "distance_Å": 2.15, "stretching_constant_eV_per_Å2": 3.3}, {"to": "1 O", "distance_Å": 2.17, "stretching_constant_eV_per_Å2": 3.3}, {"to": "1 O", "stretching_constant_eV_per_Å2": 1.7}, {"to": "1 O", "distance_Å": 2.25, "stretching_constant_eV_per_Å2": 0.0}], "principal_stiffnesses_against_moving_that_atom_alone_eV_per_Å2": {"Ge": [14.9, 19.2, 23.0], "Zr in the pure crystal": [21.0, 22.5, 22.7]}}}, "structure": {"host": {"cell_in_Å": {"r²SCAN": {"a": 5.153, "b": 5.229, "c": 5.327, "β": 99.356}, "HSE06": {"a": 5.146, "b": 5.204, "c": 5.318, "β": 99.431}, "PBEsol": {"a": 5.128, "b": 5.215, "c": 5.293, "β": 99.557}}, "sites_in_r²SCAN": [["Zr", "4e", 0.2237, 0.0419, 0.2903], ["O", "4e", 0.0506, 0.7425, 0.5215], ["O", "4e", 0.4302, 0.1654, 0.6567]], "starting_structure": "a measured one from the Crystallography Open Database"}, "the_guest's_place_in_r²SCAN_as_fractions_of_the_cell": [0.253, 0.026, 0.325], "nearby_atoms_in_r²SCAN_in_Å_from_the_guest_with_x_along_a_and_y_in_the_plane_of_a_and_b": [["Ge", 0.0, 0.0, 0.0], ["O", 1.56, -1.02, 0.13], ["O", 0.91, 1.44, -0.87], ["O", 0.64, 0.68, 1.71], ["O", -0.75, -1.09, -1.43], ["O", -1.53, 1.08, 0.64], ["O", -1.13, -1.46, 1.05], ["O", -1.45, 1.36, -2.06], ["Zr", 2.4, -0.37, 2.05], ["Zr", -0.52, 2.25, 2.4], ["Zr", -2.31, -2.47, -0.58], ["Zr", -2.76, -0.36, 2.01]]}, "notes": {"on all the methods": ["These values are for this defect alone, spread at random, with no clusters or precipitates. The higher concentrations may be far more than the crystal can dissolve.", "Spin–orbit coupling is left out.", "In r²SCAN, the added resistivity at 1e20 per cm³ changes by 1.2% without the finest mesh of wavevectors, by relaxation times, and by 1.9% if the second neighbours' own force constants come from the strain alone.", "One of the pure crystal's shear moduli can be found from its long waves in two ways, which elasticity requires to agree. As speeds of sound, they differ by 9% in r²SCAN, probably from errors in the supercell's most distant force constants. ", "The fit of r²SCAN's third-order constants leaves 11% of the cubic forces unexplained, against 3 to 6% in most of our crystals, so the pure crystal's scattering is less sure.", "The pure crystal's own force constants and scattering rates were calculated once beforehand, in 842 core-hours, which the runs below leave out."]}, "run_times": ["r²SCAN relaxation in VASP (72 atoms): 1,082 s on 16 vCPUs (AMD EPYC).", "r²SCAN force constants in VASP, 4 runs (72 atoms): 1,207 to 2,188 s each on 16 vCPUs (AMD EPYC, Intel Xeon).", "the change in the force constants, and the supercell's stability, 4 runs: 1 to 2 s each on 4 vCPUs (AMD EPYC).", "r²SCAN relaxation in VASP (144 atoms): 1,107 s on 32 vCPUs (AMD EPYC).", "r²SCAN force constants in VASP, 14 runs (144 atoms): 950 to 2,868 s each on 32 vCPUs (AMD EPYC, Intel Xeon).", "the T-matrix, and the Boltzmann equation in phono3py, 3 runs: 173 to 205 s each on 16 vCPUs (AMD EPYC, Intel Xeon).", "the scattering's phase shifts, for any resonances, 3 runs: 68 to 83 s each on 16 vCPUs (Intel Xeon).", "HSE06 relaxation in VASP (72 atoms): 720 s on 32 vCPUs (Intel Xeon).", "HSE06 force constants in VASP, 7 runs (72 atoms): 1,663 to 3,339 s each on 32 vCPUs (AMD EPYC, Intel Xeon).", "PBEsol relaxation in VASP (72 atoms): 195 s on 16 vCPUs (AMD EPYC).", "PBEsol force constants in VASP (72 atoms): 2,731 s on 16 vCPUs (AMD EPYC)."]}